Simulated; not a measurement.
{"series": "Exchange of hydroxide, oxide or water for C₂H₄O₂, to give Te(VI) with n × acetate, at a net charge of −1", "what_changes": "the number of ligands, n", "about": "These values are gathered from the members' own records, and the series may have further members that aren't given here. A pair of members is compared in the methods that have both. The methods disagree on it if two put it in opposite orders, each by more than any stated margin, and it's otherwise too close to tell if one is within that margin. Signs are counted likewise. A percentage is null where the mean size is within the margin. Agreement between methods doesn't show that they're right.", "quantities": [{"quantity": "log₁₀ K of exchange, with 12 outer waters", "methods_and_checks": ["Single points in def2-TZVPD and SMD water, with any CCSD(T) in a local approximation (DLPNO) and near its basis limit, on B3LYP-D4's structures and vibrations of the lowest forms that a learned potential proposed, at 25 °C. Any CCSD(T) has ωB97M-V's outer waters. All methods share their arrangements, which scatter by about 6 kJ/mol a solute, so small differences between members may be chance. We found too few measured constants of this sort to check it. As a rough guide, this is the check of our binding constants. Against 553 binding constants that were measured, or follow from measured constants, ωB97M-V's values with 12 outer waters were 2.5 powers of ten off on average (50% of their mean size), with a mean error of +1.8."], "members": [{"member": "n = 1", "note": "[TeO(OH)₅]⁻ + C₂H₄O₂ ⇌ [TeO(C₂H₃O₂)(OH)₄]⁻ + H₂O.", "ωB97M-V": -0.7, "PBE0-D3(BJ)": -1.0, "r²SCAN-D4": -0.9, "CCSD(T)": -0.3}, {"member": "n = 2", "note": "[TeO(C₂H₃O₂)(OH)₄]⁻ + C₂H₄O₂ ⇌ [TeO(C₂H₃O₂)₂(OH)₃]⁻ + H₂O.", "ωB97M-V": -4.4, "PBE0-D3(BJ)": -4.0, "r²SCAN-D4": -5.1, "CCSD(T)": -4.3}], "agreement": {"margin": 0.5, "all methods": {"on_each_member's_sign": {"agree": 1, "disagree": 0, "too_close_to_tell": 1}, "on_each_pair's_order": {"agree": 1, "disagree": 0}}, "PBE0-D3(BJ) against ωB97M-V": {"on_each_member's_sign": {"agree": 2, "disagree": 0}, "on_each_pair's_order": {"agree": 1, "disagree": 0}, "mean_difference": 0.05, "mean_absolute_difference_as_percent_of_the_mean_size": 13.7, "mean_absolute_difference_in_changes_between_members_as_percent_of_their_mean_size": 18.9}, "r²SCAN-D4 against ωB97M-V": {"on_each_member's_sign": {"agree": 2, "disagree": 0}, "on_each_pair's_order": {"agree": 1, "disagree": 0}, "mean_difference": -0.45, "mean_absolute_difference_as_percent_of_the_mean_size": 17.6, "mean_absolute_difference_in_changes_between_members_as_percent_of_their_mean_size": 13.5}, "CCSD(T) against ωB97M-V": {"on_each_member's_sign": {"agree": 1, "disagree": 0, "too_close_to_tell": 1}, "on_each_pair's_order": {"agree": 1, "disagree": 0}, "mean_difference": 0.25, "mean_absolute_difference_as_percent_of_the_mean_size": 9.8, "mean_absolute_difference_in_changes_between_members_as_percent_of_their_mean_size": 8.1}}}, {"quantity": "log₁₀ K of exchange, with no outer waters", "methods_and_checks": ["Single points in def2-TZVPD and SMD water, with any CCSD(T) in a local approximation (DLPNO) and near its basis limit, on B3LYP-D4's structures and vibrations of the lowest forms that a learned potential proposed, at 25 °C. Each species' form was chosen by ωB97M-V, allowing for outer waters, and so needn't be its lowest without them, or in another method. We found too few measured constants of this sort to check it. As a rough guide, this is the check of our binding constants. Against 553 binding constants that were measured, or follow from measured constants, ωB97M-V's values with no outer waters were 9.3 powers of ten off on average (185% of their mean size), with a mean error of +9.3."], "members": [{"member": "n = 1", "note": "[TeO(OH)₅]⁻ + C₂H₄O₂ ⇌ [TeO(C₂H₃O₂)(OH)₄]⁻ + H₂O.", "ωB97M-V": -1.0, "PBE0-D3(BJ)": -0.3, "r²SCAN-D4": 0.1, "LC-ωPBE-D3(BJ)": -1.1, "CCSD(T)": -0.5}, {"member": "n = 2", "note": "[TeO(C₂H₃O₂)(OH)₄]⁻ + C₂H₄O₂ ⇌ [TeO(C₂H₃O₂)₂(OH)₃]⁻ + H₂O.", "ωB97M-V": -3.4, "PBE0-D3(BJ)": -3.0, "r²SCAN-D4": -2.6, "LC-ωPBE-D3(BJ)": -3.6, "CCSD(T)": -3.3}], "agreement": {"margin": 0.5, "all methods": {"on_each_member's_sign": {"agree": 1, "disagree": 0, "too_close_to_tell": 1}, "on_each_pair's_order": {"agree": 1, "disagree": 0}}, "PBE0-D3(BJ) against ωB97M-V": {"on_each_member's_sign": {"agree": 1, "disagree": 0, "too_close_to_tell": 1}, "on_each_pair's_order": {"agree": 1, "disagree": 0}, "mean_difference": 0.55, "mean_absolute_difference_as_percent_of_the_mean_size": 25.0, "mean_absolute_difference_in_changes_between_members_as_percent_of_their_mean_size": 12.5}, "r²SCAN-D4 against ωB97M-V": {"on_each_member's_sign": {"agree": 1, "disagree": 0, "too_close_to_tell": 1}, "on_each_pair's_order": {"agree": 1, "disagree": 0}, "mean_difference": 0.95, "mean_absolute_difference_as_percent_of_the_mean_size": 43.2, "mean_absolute_difference_in_changes_between_members_as_percent_of_their_mean_size": 12.5}, "LC-ωPBE-D3(BJ) against ωB97M-V": {"on_each_member's_sign": {"agree": 2, "disagree": 0}, "on_each_pair's_order": {"agree": 1, "disagree": 0}, "mean_difference": -0.15, "mean_absolute_difference_as_percent_of_the_mean_size": 6.8, "mean_absolute_difference_in_changes_between_members_as_percent_of_their_mean_size": 4.2}, "CCSD(T) against ωB97M-V": {"on_each_member's_sign": {"agree": 1, "disagree": 0, "too_close_to_tell": 1}, "on_each_pair's_order": {"agree": 1, "disagree": 0}, "mean_difference": 0.3, "mean_absolute_difference_as_percent_of_the_mean_size": 13.6, "mean_absolute_difference_in_changes_between_members_as_percent_of_their_mean_size": 16.7}}}, {"quantity": "the product's shortest bond from the centre to that ligand, in Å", "methods_and_checks": ["B3LYP-D4 in C-PCM water, with no outer waters. Each species' form was chosen by ωB97M-V, allowing for outer waters, and so needn't be its lowest without them, or in another method."], "members": [{"member": "n = 1", "note": "In [TeO(C₂H₃O₂)(OH)₄]⁻.", "B3LYP-D4": 2.148}, {"member": "n = 2", "note": "In [TeO(C₂H₃O₂)₂(OH)₃]⁻.", "B3LYP-D4": 2.117}]}]}